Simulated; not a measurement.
{"formula": "Rb2CuAuO4", "space_group": "Amm2", "property": "refractive index and optical absorption", "method": {"name": "r²SCAN by independent particles, moved to HSE06's gap, without excitons, local fields, phonons or spin–orbit coupling", "program": "dft"}, "notes": ["If p, d or f levels of Au form a band edge, spin–orbit coupling mixes them, which can brighten a weak or forbidden transition, though not one that parity forbids, and can shrink the spread between polarisations.", "If this gap lies between the filled and the empty d levels of Au and Cu, HSE06 may overstate it, since in pyrite it sets such levels over 1 eV farther apart than GW does (Zhang and Jiang, 2021, Front. Chem. 9, 747972). The onsets would then be too high, and the index too low.", "The onsets share the error of HSE06's gap. In our one test on a compound with trivalent Cu, Ag or Au, the mixed-valent AgO, HSE06's gap was a few tenths of an eV narrower than the measured one, though it often overstates other metals' gaps between d levels.", "Coordinates of k are in the reciprocal axes of the conventional cell.", "The remaining notes are on the crystal's structure and ground state.", "r²SCAN binds monovalent Cu in oxides too weakly against divalent Cu and the metal, by about 0.1 eV for each Cu atom in our test against measurement. So it makes Cu₂O unstable against CuO and Cu, though the real one is stable.", "r²SCAN puts Cu's and Ag's filled d levels too high, so such a compound's gap is typically 0.8 to 1.5 eV too narrow, and can close."], "caution": "Some of these results are doubtful; see the notes after them.", "values": {"refractive_index_at_long_wavelengths": 1.86, "electronic_permittivity": 3.45, "refractive_index_at_589_nm": 1.93, "refractive_index_at_589_nm_by_polarisation": {"along a": 2.18, "along b": 1.59, "along c": 1.97}, "birefringence_at_long_wavelengths": 0.505, "birefringence_at_589_nm": 0.593, "abbe_number": null, "onset_of_direct_absorption_at_1_per_μm_eV": 3.08, "onset_above_band_gap_eV": 0.64, "onset_of_direct_absorption_at_10_per_μm_eV": 3.55, "direct_absorption_at_589_nm_per_μm": 0, "efficiency_of_an_ideal_solar_cell_0.5_μm_thick_by_direct_absorption_percent": 2.6}, "structure": {"cell": {"a": 5.752, "b": 4.782, "c": 12.036}, "sites": [["Rb", "2a", 0, 0, 0], ["Rb", "2b", 0.5, 0, 0.3913], ["Cu", "2a", 0, 0, 0.6953], ["Au", "2b", 0.5, 0, 0.6907], ["O", "4c", 0.2257, 0, 0.5884], ["O", "4c", 0.2343, 0, 0.798]], "relaxed_in": "r²SCAN", "starting_structure": "a calculated one from the Open Quantum Materials Database"}, "ground_state": {"method": "r²SCAN", "program": "dft", "energy_above_hull_meV_per_atom": 12, "magnetic_order": "none"}, "notes_on_the_results": {"notes": ["The shift to HSE06's gap, of 1.44 eV, is probably set by d or f levels. It would then be false for the other transitions, and this spectrum far from the real one.", "Every transition is moved up by 1.44 eV, which makes the least direct gap 2.88 eV, as in HSE06. The band gap in HSE06 is 2.44 eV, and without phonons nothing is absorbed between the two.", "The transition across r²SCAN's least direct gap, at a point near k = (0, 0.43, 0), is forbidden or nearly so: its Kane energy 2|p|²/m is under 0.01 eV. No transition at that point up to 3.0 eV higher has a mean Kane energy of 1 eV.", "Some polarisation reaches 1 per μm at 3.06 eV, but from 3.19 to 3.40 eV none does, and only at 6.02 eV do they all. By axis, it is first reached at 3.13 eV along a, 6.02 eV along b and 3.06 eV along c. In between, the strongest absorption falls back to 0.25 per μm, at 3.30 eV.", "Up to 10 eV, the mean ε₂, smoothed by 0.1 eV, has 5 peaks, of which the lowest in energy and the most prominent are 1.1 at 3.6 eV, 2.7 at 4.6 eV, 6.4 at 5.5 eV and 3.8 at 6.5 eV.", "The mean index rises by 0.0630 from 656 to 486 nm, for an Abbe number of 14.8, which doesn't count, since with phonons the crystal would absorb some of that light across its indirect gap.", "Sunlight (AM1.5G) offers 6.9 mA/cm² above the band gap of 2.44 eV, of which a film 500 nm thick on a mirror, with no reflection at its front, absorbs 1.3 by direct transitions. With only the radiative loss of a perfect absorber with that gap, a film's efficiency would be 2.6%. With so indirect a gap a real film also absorbs with a phonon's help, as silicon does, and could be far more efficient.", "Spin–orbit coupling, which is left out, narrows the least direct gap by 0.11 eV, and may move the onsets by as much.", "A weaker band lies below the main absorption, and the onset at 1 per μm may be either's.", "In hindsight, the test on AgO probably shows no error of HSE06's."], "on_the_method": {"known_error": "In our test on pyrite, in which so large a shift was set by d levels, this method put the edge of absorption over 1 eV too high."}}, "run_times": {"this_property": ["HSE06 single point with band energies (8 atoms, 135 k-points, bands at 8 k-points): 36 s on 16 vCPUs (Intel Xeon).", "r²SCAN single point with independent-particle optics (8 atoms, 216 k-points, 108-point k-mesh for the optics, 73 bands, k·p interpolation between the k-points): 93 s on 4 vCPUs (Intel Xeon).", "r²SCAN single point with independent-particle optics (8 atoms, 216 k-points, 1 k-point for the optics, 12 empty bands): 36 s on 4 vCPUs (Intel Xeon).", "Together these used 18 vCPU-minutes."]}}